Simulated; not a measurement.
{"material": "bilayer TiOBr", "family": "bilayers of layered halides, oxides and other crystals", "design": {"layer": "TiOBr"}, "joint": "bilayer TiOBr", "method": "Two layers in vacuum, at 0 K, with their atoms and lattice relaxed in r²SCAN+rVV10 (PAW, 500 eV, and 700 eV for the lattice). They are also pressed up to 1.2 Å closer and relaxed again, and the lower minimum is kept. Stiffnesses are those between the layers' centres of mass, with each plane of atoms free to move as a whole, and that for shear is the mean of two directions. The parted layers keep the joint's lattice. Where a crystal has two unlike gaps that alternate, only one is calculated. Band gaps are found on a k-mesh, where any spin–orbit shift is r²SCAN's, and any shift to HSE06 is interpolated from a mesh that may be coarser. Energies and forces have no spin–orbit coupling or dipole correction. No other stacking, magnetic order or charge-density wave is sought.", "check_against_measurements": {"summary": "The gap was compared with those of 43 bulk crystals (Crystallography Open Database), 36 of them with halogens outermost. On the 40 that gave a value it was 0.02 Å too wide on average, and 0.11 Å off in a change between two of them, against 1.0 Å for predicting none. Only three had gaps under 2 Å, which came out about 0.16 Å too narrow, and without them the error is 0.09 Å against 0.46. All but one had at most 8 atoms in a layer's cell, as only half of the list does. The comparison leaves out hydroxides, which are unchecked, and five layers with pnictogens outermost that had been compared earlier, one of which was 1.1 Å wider than its bulk crystal. The stiffnesses were compared with 13 crystals' each, nearly all from a bulk crystal's elastic constants or vibrations, which needn't be a bilayer's. A change in the shear stiffness was off by a factor of 2.3, against 2.7 for predicting none, and one in the normal stiffness by a factor of 2.6, which is no better than predicting none. Without that same pnictogen the factors are 1.5 and 1.9. The work of separation is unchecked.", "properties": {"gap between the layers": {"bar": "met", "least_change_taken_as_resolved": "0.35 Å"}}, "failed": {"normal stiffness": "an error in a change of 0.96 in the logarithm, against a bar of 0.25 and 0.88 for predicting no change"}}, "start": "The layers began as they lie in a measured crystal, of space group 59 (the Crystallography Open Database's entry 1523160; Zeitschrift für anorganische und allgemeine Chemie 387, 137, 1972). Their gap began at 2.93 Å. Once relaxed, they were pressed 1.2 Å closer and relaxed again, which led to the same energy, within 0.002 J/m².", "spins": "The spins began parallel. In one layer as it began, they lower the cell's energy by 0.59 eV. The cell's moment is 4.00 μB.", "k_mesh": [15, 14], "values": {"normal_stiffness_GPa_per_nm": 42.3, "breathing_mode_per_cm": 25.8, "breathing_mode_share_of_rigid_motion": 1.0, "shear_stiffness_GPa_per_nm": 16.6, "shear_modes_per_cm": [14.7, 17.3], "gap_between_outermost_nuclei_angstrom": 2.9, "nearest_atoms": "Br–Br", "nearest_distance_angstrom": 3.89, "work_of_separation_J_per_m2": 0.238, "rigid_pull_angstrom_and_J_per_m2": [[-0.3615, 0.0418], [-0.1815, 0.0089], [-0.0015, 0.0], [0.1785, 0.0061], [0.3585, 0.0208], [0.5385, 0.0397], [0.7185, 0.06], [0.8985, 0.0798], [1.0785, 0.0983]], "one_layer_as_it_lies_in_the_joint": {"method": "HSE06 without spin–orbit coupling", "band_gap_eV": 1.92}, "bilayer": {"method": "HSE06 without spin–orbit coupling", "band_gap_eV": 1.89}}, "structure_before_relaxing": {"lattice_angstrom": [[3.487, 0.0, 0.0], [0.0, 3.787, 0.0], [0.0, 0.0, 29.16]], "symbols": ["Ti", "Ti", "O", "Br", "O", "Br", "Ti", "Ti", "O", "Br", "O", "Br"], "positions_angstrom": [[0.0, 0.0, 11.261], [1.744, 1.894, 9.37], [0.0, 1.894, 10.785], [1.744, 0.0, 13.113], [1.744, 0.0, 9.846], [0.0, 1.894, 7.518], [0.0, 0.0, 19.79], [1.744, 1.894, 17.899], [0.0, 1.894, 19.314], [1.744, 0.0, 21.642], [1.744, 0.0, 18.375], [0.0, 1.894, 16.047]], "layer": [0, 0, 0, 0, 0, 0, 1, 1, 1, 1, 1, 1]}, "structure": {"lattice_angstrom": [[3.5378, 0.0, 0.0], [0.0, 3.7727, 0.0], [0.0, 0.0, 29.16]], "symbols": ["Ti", "Ti", "O", "Br", "O", "Br", "Ti", "Ti", "O", "Br", "O", "Br"], "positions_angstrom": [[0.0, 0.0, 11.284], [1.769, 1.886, 9.464], [0.0, 1.886, 10.771], [1.769, 0.0, 13.131], [1.769, 0.0, 9.979], [0.0, 1.886, 7.617], [0.0, 0.0, 19.697], [1.769, 1.886, 17.877], [0.0, 1.886, 19.182], [1.769, 0.0, 21.545], [1.769, 0.0, 18.391], [0.0, 1.886, 16.031]], "layer": [0, 0, 0, 0, 0, 0, 1, 1, 1, 1, 1, 1]}, "run_times": ["r²SCAN+rVV10 single points (6 atoms): 16 s on 4 vCPUs (AMD EPYC).", "r²SCAN+rVV10 single points (6 atoms): 10 s on 16 vCPUs (AMD EPYC).", "r²SCAN+rVV10 relaxation of the lattice in the DFT code, 2 runs (12 atoms): 173 to 593 s each on 16 vCPUs (AMD EPYC, Intel Xeon).", "r²SCAN+rVV10 relaxation, 3 runs (6 to 12 atoms): 18 to 35 s each on 16 vCPUs (AMD EPYC).", "r²SCAN+rVV10 single points, 41 runs (12 atoms): 26 to 128 s each on 16 vCPUs (AMD EPYC, Intel Xeon).", "r²SCAN+rVV10 band edges, 4 runs (6 to 12 atoms): 12 to 40 s each on 16 vCPUs (AMD EPYC, Intel Xeon).", "HSE06 band edges, 2 runs (6 to 12 atoms): 164 to 578 s each on 16 vCPUs (AMD EPYC, Intel Xeon)."]}